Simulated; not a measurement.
{"formula": "CeCu2Si2", "space_group": "I4/mmm", "property": "a calculation that gave no result", "of": "relaxed structure and ground state", "method": {"name": "LAK", "program": "VASP 6.6.1", "in_general": "The crystal is relaxed with density functional theory in VASP, a plane-wave PAW code, using LAK, a meta-GGA functional, with spin. DFT starts from a learned potential's guess (PET-MAD or PET-OMat) where that lies near the starting structure, and from the starting structure too where the guess goes far. A few collinear magnetic orders are tried wherever a moment survives, and the relaxation keeps the starting symmetry unless such an order lowers it. All this is at 0 K, for perfectly ordered crystals, without zero-point energy, spin–orbit coupling, a Hubbard U or long-range dispersion forces. VASP gives the energies, forces and stresses, and our own optimiser moves the atoms and the cell, with the stress corrected for the finite cutoff."}, "notes": ["Its times may leave out other runs that it had begun."], "structure": {"relaxed_in": null, "starting_structure": "a measured one from the Crystallography Open Database", "before_relaxation": {"space_group": "I4/mmm", "cell": {"a": 4.092, "c": 9.91}, "sites": [["Ce", "2a", 0, 0, 0], ["Cu", "4d", 0, 0.5, 0.25], ["Si", "4e", 0, 0, 0.3794]]}}, "notes_on_the_results": {"notes": ["The electrons settled in another state when the bands were calculated."]}, "run_times": {"this_calculation": ["VASP, LAK single point, 13 runs: from 61 s (5 atoms, 256 k-points, light settings) to 51 min (5 atoms, 512 k-points, spin-polarised) on 4 vCPUs (Intel Xeon), summing to 3.3 h.", "VASP, LAK single point, 3 runs (10 atoms, 256 k-points, spin-polarised): 10 to 24 min each on 16 vCPUs, summing to 48 min.", "The learned potential PET-OMat, finite-difference Hessian to precondition DFT's relaxation, 5 runs: from 7 s to 11 s (both of those: 5 atoms) on 4 vCPUs, summing to 42 s.", "VASP, LAK relaxation (5 atoms, 243 k-points, 4 steps): 4.1 min on 4 vCPUs (Intel Xeon).", "VASP, LAK relaxation, 5 runs (spin-polarised): from 9.1 min (5 atoms, 243 k-points, 3 steps) to 36 min (5 atoms, 512 k-points, 4 steps) on 16 vCPUs, summing to 1.7 h.", "VASP, LAK single point with band energies, 3 runs (5 atoms, 512 k-points, bands at 153 k-points, spin-polarised): 5.0 to 19 min each on 16 vCPUs (AMD EPYC), summing to 31 min.", "Together these used 62 vCPU-hours."]}}